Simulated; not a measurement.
{"formula": "SnP", "space_group": "P4/mmm", "property": "Bader charges", "method": {"name": "r²SCAN, with Bader's analysis of the density", "program": "our DFT code", "known_error": "In our tests on over 100 crystals, our DFT code's and VASP's mean charges of an element differed by 0.01 e in the median, and by about 0.3 e at most, in perchlorates, where our DFT code's match a calculation with all the electrons."}, "notes": ["A Bader charge is not an oxidation state: in a salt it's usually smaller, and in an alloy it also counts how the atoms share the space.", "Our own script averages the atoms' charges, and gives any maximum of the density on a bond between two like atoms of a non-metal or metalloid to those atoms.", "Electrons between the atoms, as in an electride, count as an atom's unless the density has a maximum there.", "The values leave out spin–orbit coupling."], "caution": "The crystal's structure or ground state is in some doubt; see the notes after the results.", "values": {"mean_charges_e": {"Sn": 0.61, "P": -0.61}, "mean_basin_volumes_Å3": {"Sn": 23.1, "P": 22.9}}, "structure": {"cell": {"a": 3.926, "c": 5.971}, "sites": [["Sn", "2g", 0, 0, 0.2458], ["P", "2h", 0.5, 0.5, 0.3187]], "relaxed_in": "r²SCAN", "starting_structure": "a calculated one from the Alexandria database"}, "ground_state": {"method": "r²SCAN", "program": "our DFT code", "energy_above_hull_meV_per_atom": 58, "magnetic_order": "none"}, "notes_on_the_results": {"notes": ["The remaining notes are on the crystal's structure and ground state.", "The crystal lies 58 meV per atom above another structure of this formula, one from our own calculations in space group P-3.", "Another structure of this formula, a measured one (COD 4343767) in space group I4mm, lies 17 meV per atom below the crystal."]}, "run_times": {"this_property": ["Our DFT code, r²SCAN single point with Bader charges (4 atoms, 2,268 k-points): 24 s on 4 vCPUs (Intel Xeon)."]}}